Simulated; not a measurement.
{"material": "amorphous Al₀.₈Zr₀.₂O₁.₆ on 4H-SiC", "family": "amorphous insulators on GaN and silicon carbide", "design": {"channel": "4H-SiC", "host": "Al", "guest": "Zr", "share": 0.2, "nitrogen": 0}, "what": "one periodic stack of amorphous Al₀.₈Zr₀.₂O₁.₆ and 4H-SiC(0001), with two interfaces", "formula": "Al32Zr8C120H24O76Si120", "method": "Quenched from the melt with the learned potential PET-MAD, and partly relaxed in r²SCAN with the channel's inner planes held. The barriers use this stack's line-up, HSE06 edges for the channel, and dielectric-dependent PBE0 edges for the vibrating glass. The channel is two mirrored halves, whose backs are capped with hydrogen and face each other across a gap.", "check_against_measurements": {"summary": "Barriers for holes were compared with 18 photoemission values from three groups, mostly of simple oxides on GaN. A change of insulator within one group's values was 0.63 eV off, against 1.03 eV for predicting no change, but among the metal oxides alone it was hardly better than predicting no change. Barriers for electrons failed the same check (1.6 eV off, no better than no change), and oxynitrides, the interface's own dipole and the other properties are unchecked.", "properties": {"barrier for holes": {"bar": "missed, with an error in a change of 0.63 eV, where 0.5 was allowed and predicting no change gives 1.03", "least_change_taken_as_resolved": "0.65 eV"}}, "failed": {"barrier for electrons": "an error in a change of 1.63 eV, against a bar of 0.50 and 1.60 for predicting no change"}}, "caveats": ["The hybrid's gaps of these glasses can miss those of real films by about 2 eV either way. Silica's is 9.9 eV against a measured 8.9 (Afanas'ev and Stesmans, 2000), and MgO's barriers on GaN are 2.3 eV for holes and 0.1 for electrons, against a measured 1.2 and 2.8 (Supardan and colleagues, 2019)."], "caution": "Some of these results are doubtful; see the notes after them.", "against_photoemission": "This very pair wasn't compared. In the check's Al₂O₃ on 4H-SiC, the insulator's conduction edge over the channel's valence edge is 0.82 eV below one group's measured value, and the barrier for holes is 0.71 eV above one group's measured value. This design may miss by another amount.", "quench_ps": 13.8, "barriers_ev": {"electrons": 1.571, "holes": 2.217}, "r2scan_gap_at_one_k_point_ev": 2.779, "largest_force_left_ev_angstrom": 0.113, "structure_from_learned_potential": {"lattice_angstrom": [[9.228, 5.328, 0.0], [-9.228, 5.328, 0.0], [0.0, 0.0, 44.472]], "sites_fractional": [["Si", 0.9981, 0.5007, 0.6155], ["Si", 0.1629, 0.8355, 0.6159], ["Si", 0.9935, 0.997, 0.6167], ["Si", 0.1629, 0.3384, 0.616], ["Si", 0.3381, 0.6732, 0.615], ["Si", 0.3322, 0.1651, 0.6168], ["Si", 0.4964, 0.4975, 0.6153], ["Si", 0.6648, 0.8409, 0.6174], ["Si", 0.4936, 0.9999, 0.6165], ["Si", 0.6655, 0.3419, 0.6173], ["Si", 0.8362, 0.6717, 0.6171], ["Si", 0.8348, 0.1701, 0.6153], ["C", 0.1665, 0.6686, 0.6029], ["C", 0.33, 0.0008, 0.6015], ["C", 0.1646, 0.1681, 0.6043], ["C", 0.3325, 0.5022, 0.6016], ["C", 0.5012, 0.8391, 0.6012], ["C", 0.4975, 0.3322, 0.6018], ["C", 0.6656, 0.6698, 0.6043], ["C", 0.8314, 0.0017, 0.6016], ["C", 0.6641, 0.1708, 0.6042], ["C", 0.8323, 0.5036, 0.6023], ["C", 0.998, 0.8349, 0.6014], ["C", 0.9987, 0.3364, 0.6008], ["Si", 0.1666, 0.667, 0.5598], ["Si", 0.3327, 0.0002, 0.5594], ["Si", 0.1662, 0.1667, 0.5604], ["Si", 0.3331, 0.5003, 0.5594], ["Si", 0.5006, 0.8346, 0.5593], ["Si", 0.4996, 0.3326, 0.5595], ["Si", 0.6668, 0.6677, 0.5604], ["Si", 0.8328, 0.9999, 0.5595], ["Si", 0.666, 0.1675, 0.5603], ["Si", 0.8329, 0.5005, 0.5597], ["Si", 0.9994, 0.8335, 0.5594], ["Si", 0.9999, 0.3338, 0.559], ["C", 0.1667, 0.5, 0.5456], ["C", 0.3333, 0.8333, 0.5456], ["C", 0.1667, 1.0, 0.5456], ["C", 0.3333, 0.3333, 0.5456], ["C", 0.5, 0.6667, 0.5456], ["C", 0.5, 0.1667, 0.5456], ["C", 0.6667, 0.5, 0.5456], ["C", 0.8333, 0.8333, 0.5456], ["C", 0.6667, 1.0, 0.5456], ["C", 0.8333, 0.3333, 0.5456], ["C", 0.0, 0.6667, 0.5456], ["C", 0.0, 0.1667, 0.5456], ["Si", 0.1667, 0.5, 0.503], ["Si", 0.3333, 0.8333, 0.503], ["Si", 0.1667, 1.0, 0.503], ["Si", 0.3333, 0.3333, 0.503], ["Si", 0.5, 0.6667, 0.503], ["Si", 0.5, 0.1667, 0.503], ["Si", 0.6667, 0.5, 0.503], ["Si", 0.8333, 0.8333, 0.503], ["Si", 0.6667, 1.0, 0.503], ["Si", 0.8333, 0.3333, 0.503], ["Si", 0.0, 0.6667, 0.503], ["Si", 0.0, 0.1667, 0.503], ["C", 0.1667, 0.6667, 0.4888], ["C", 0.3333, 0.0, 0.4888], ["C", 0.1667, 0.1667, 0.4888], ["C", 0.3333, 0.5, 0.4888], ["C", 0.5, 0.8333, 0.4888], ["C", 0.5, 0.3333, 0.4888], ["C", 0.6667, 0.6667, 0.4888], ["C", 0.8333, 0.0, 0.4888], ["C", 0.6667, 0.1667, 0.4888], ["C", 0.8333, 0.5, 0.4888], ["C", 0.0, 0.8333, 0.4888], ["C", 0.0, 0.3333, 0.4888], ["Si", 0.1667, 0.6667, 0.4464], ["Si", 0.3333, 0.0, 0.4464], ["Si", 0.1667, 0.1667, 0.4464], ["Si", 0.3333, 0.5, 0.4464], ["Si", 0.5, 0.8333, 0.4464], ["Si", 0.5, 0.3333, 0.4464], ["Si", 0.6667, 0.6667, 0.4464], ["Si", 0.8333, 0.0, 0.4464], ["Si", 0.6667, 0.1667, 0.4464], ["Si", 0.8333, 0.5, 0.4464], ["Si", 0.0, 0.8333, 0.4464], ["Si", 0.0, 0.3333, 0.4464], ["C", 1.0, 0.5, 0.4323], ["C", 0.1667, 0.8333, 0.4323], ["C", 0.0, 0.0, 0.4323], ["C", 0.1667, 0.3333, 0.4323], ["C", 0.3333, 0.6667, 0.4323], ["C", 0.3333, 0.1667, 0.4323], ["C", 0.5, 0.5, 0.4323], ["C", 0.6667, 0.8333, 0.4323], ["C", 0.5, 1.0, 0.4323], ["C", 0.6667, 0.3333, 0.4323], ["C", 0.8333, 0.6667, 0.4323], ["C", 0.8333, 0.1667, 0.4323], ["Si", 1.0, 0.5, 0.3897], ["Si", 0.1667, 0.8333, 0.3897], ["Si", 0.0, 0.0, 0.3897], ["Si", 0.1667, 0.3333, 0.3897], ["Si", 0.3333, 0.6667, 0.3897], ["Si", 0.3333, 0.1667, 0.3897], ["Si", 0.5, 0.5, 0.3897], ["Si", 0.6667, 0.8333, 0.3897], ["Si", 0.5, 1.0, 0.3897], ["Si", 0.6667, 0.3333, 0.3897], ["Si", 0.8333, 0.6667, 0.3897], ["Si", 0.8333, 0.1667, 0.3897], ["C", 0.1667, 0.6667, 0.3756], ["C", 0.3333, 0.0, 0.3756], ["C", 0.1667, 0.1667, 0.3756], ["C", 0.3333, 0.5, 0.3756], ["C", 0.5, 0.8333, 0.3756], ["C", 0.5, 0.3333, 0.3756], ["C", 0.6667, 0.6667, 0.3756], ["C", 0.8333, 0.0, 0.3756], ["C", 0.6667, 0.1667, 0.3756], ["C", 0.8333, 0.5, 0.3756], ["C", 0.0, 0.8333, 0.3756], ["C", 0.0, 0.3333, 0.3756], ["H", 0.1667, 0.6667, 0.3515], ["H", 0.3333, 0.0, 0.3515], ["H", 0.1667, 0.1667, 0.3515], ["H", 0.3333, 0.5, 0.3515], ["H", 0.5, 0.8333, 0.3515], ["H", 0.5, 0.3333, 0.3515], ["H", 0.6667, 0.6667, 0.3515], ["H", 0.8333, 0.0, 0.3515], ["H", 0.6667, 0.1667, 0.3515], ["H", 0.8333, 0.5, 0.3515], ["H", 0.0, 0.8333, 0.3515], ["H", 0.0, 0.3333, 0.3515], ["Si", 0.9988, 0.5023, 0.9992], ["Si", 0.1692, 0.8336, 0.9996], ["Si", 0.0, 0.0028, 0.0001], ["Si", 0.1648, 0.3367, 0.0006], ["Si", 0.3387, 0.6704, 0.9997], ["Si", 0.3317, 0.1697, 0.0009], ["Si", 0.4995, 0.5049, 0.0011], ["Si", 0.6716, 0.8386, 0.9996], ["Si", 0.4972, 0.9964, 0.9976], ["Si", 0.667, 0.3354, 0.0007], ["Si", 0.8371, 0.6712, 0.0014], ["Si", 0.8337, 0.1785, 0.9969], ["C", 0.1689, 0.6672, 0.0136], ["C", 0.3337, 0.0027, 0.0131], ["C", 0.1658, 0.1683, 0.0145], ["C", 0.3337, 0.5027, 0.0143], ["C", 0.504, 0.8357, 0.014], ["C", 0.4998, 0.3367, 0.0139], ["C", 0.6684, 0.67, 0.0141], ["C", 0.8348, 0.0073, 0.0124], ["C", 0.6633, 0.1664, 0.013], ["C", 0.8331, 0.5021, 0.0145], ["C", 0.0035, 0.8376, 0.0145], ["C", 0.9994, 0.3378, 0.014], ["Si", 0.167, 0.6663, 0.0563], ["Si", 0.3334, 0.0003, 0.0562], ["Si", 0.1661, 0.1664, 0.0569], ["Si", 0.3332, 0.5007, 0.0568], ["Si", 0.5011, 0.8341, 0.0564], ["Si", 0.5, 0.3338, 0.0568], ["Si", 0.6667, 0.6673, 0.0568], ["Si", 0.8333, 0.0019, 0.0559], ["Si", 0.666, 0.166, 0.0559], ["Si", 0.8335, 0.5001, 0.0568], ["Si", 0.0011, 0.8344, 0.0568], ["Si", 0.9995, 0.3341, 0.0563], ["C", 0.1667, 0.5, 0.0706], ["C", 0.3333, 0.8333, 0.0706], ["C", 0.1667, 1.0, 0.0706], ["C", 0.3333, 0.3333, 0.0706], ["C", 0.5, 0.6667, 0.0706], ["C", 0.5, 0.1667, 0.0706], ["C", 0.6667, 0.5, 0.0706], ["C", 0.8333, 0.8333, 0.0706], ["C", 0.6667, 1.0, 0.0706], ["C", 0.8333, 0.3333, 0.0706], ["C", 0.0, 0.6667, 0.0706], ["C", 0.0, 0.1667, 0.0706], ["Si", 0.1667, 0.5, 0.1132], ["Si", 0.3333, 0.8333, 0.1132], ["Si", 0.1667, 1.0, 0.1132], ["Si", 0.3333, 0.3333, 0.1132], ["Si", 0.5, 0.6667, 0.1132], ["Si", 0.5, 0.1667, 0.1132], ["Si", 0.6667, 0.5, 0.1132], ["Si", 0.8333, 0.8333, 0.1132], ["Si", 0.6667, 1.0, 0.1132], ["Si", 0.8333, 0.3333, 0.1132], ["Si", 0.0, 0.6667, 0.1132], ["Si", 0.0, 0.1667, 0.1132], ["C", 0.1667, 0.6667, 0.1274], ["C", 0.3333, 0.0, 0.1274], ["C", 0.1667, 0.1667, 0.1274], ["C", 0.3333, 0.5, 0.1274], ["C", 0.5, 0.8333, 0.1274], ["C", 0.5, 0.3333, 0.1274], ["C", 0.6667, 0.6667, 0.1274], ["C", 0.8333, 0.0, 0.1274], ["C", 0.6667, 0.1667, 0.1274], ["C", 0.8333, 0.5, 0.1274], ["C", 0.0, 0.8333, 0.1274], ["C", 0.0, 0.3333, 0.1274], ["Si", 0.1667, 0.6667, 0.1699], ["Si", 0.3333, 0.0, 0.1699], ["Si", 0.1667, 0.1667, 0.1699], ["Si", 0.3333, 0.5, 0.1699], ["Si", 0.5, 0.8333, 0.1699], ["Si", 0.5, 0.3333, 0.1699], ["Si", 0.6667, 0.6667, 0.1699], ["Si", 0.8333, 0.0, 0.1699], ["Si", 0.6667, 0.1667, 0.1699], ["Si", 0.8333, 0.5, 0.1699], ["Si", 0.0, 0.8333, 0.1699], ["Si", 0.0, 0.3333, 0.1699], ["C", 1.0, 0.5, 0.1839], ["C", 0.1667, 0.8333, 0.1839], ["C", 0.0, 0.0, 0.1839], ["C", 0.1667, 0.3333, 0.1839], ["C", 0.3333, 0.6667, 0.1839], ["C", 0.3333, 0.1667, 0.1839], ["C", 0.5, 0.5, 0.1839], ["C", 0.6667, 0.8333, 0.1839], ["C", 0.5, 1.0, 0.1839], ["C", 0.6667, 0.3333, 0.1839], ["C", 0.8333, 0.6667, 0.1839], ["C", 0.8333, 0.1667, 0.1839], ["Si", 1.0, 0.5, 0.2265], ["Si", 0.1667, 0.8333, 0.2265], ["Si", 0.0, 0.0, 0.2265], ["Si", 0.1667, 0.3333, 0.2265], ["Si", 0.3333, 0.6667, 0.2265], ["Si", 0.3333, 0.1667, 0.2265], ["Si", 0.5, 0.5, 0.2265], ["Si", 0.6667, 0.8333, 0.2265], ["Si", 0.5, 1.0, 0.2265], ["Si", 0.6667, 0.3333, 0.2265], ["Si", 0.8333, 0.6667, 0.2265], ["Si", 0.8333, 0.1667, 0.2265], ["C", 0.1667, 0.6667, 0.2406], ["C", 0.3333, 0.0, 0.2406], ["C", 0.1667, 0.1667, 0.2406], ["C", 0.3333, 0.5, 0.2406], ["C", 0.5, 0.8333, 0.2406], ["C", 0.5, 0.3333, 0.2406], ["C", 0.6667, 0.6667, 0.2406], ["C", 0.8333, 0.0, 0.2406], ["C", 0.6667, 0.1667, 0.2406], ["C", 0.8333, 0.5, 0.2406], ["C", 0.0, 0.8333, 0.2406], ["C", 0.0, 0.3333, 0.2406], ["H", 0.1667, 0.6667, 0.2647], ["H", 0.3333, 0.0, 0.2647], ["H", 0.1667, 0.1667, 0.2647], ["H", 0.3333, 0.5, 0.2647], ["H", 0.5, 0.8333, 0.2647], ["H", 0.5, 0.3333, 0.2647], ["H", 0.6667, 0.6667, 0.2647], ["H", 0.8333, 0.0, 0.2647], ["H", 0.6667, 0.1667, 0.2647], ["H", 0.8333, 0.5, 0.2647], ["H", 0.0, 0.8333, 0.2647], ["H", 0.0, 0.3333, 0.2647], ["O", 0.4446, 0.7296, 0.9118], ["Zr", 0.4532, 0.6764, 0.8685], ["Al", 0.8465, 0.5065, 0.6749], ["Al", 0.6704, 0.5234, 0.8959], ["Al", 0.6076, 0.5666, 0.8252], ["O", 0.3512, 0.9649, 0.9102], ["O", 0.6578, 0.3417, 0.9633], ["O", 0.4655, 0.9809, 0.6531], ["O", 0.1547, 0.2361, 0.7425], ["O", 0.0819, 0.394, 0.7973], ["O", 0.781, 0.1681, 0.8507], ["O", 0.1926, 0.0138, 0.8716], ["O", 0.6469, 0.1737, 0.7462], ["O", 0.4591, 0.5872, 0.8155], ["O", 0.1694, 0.8122, 0.963], ["Al", 0.0764, 0.3421, 0.7566], ["O", 0.8351, 0.349, 0.6957], ["O", 0.3923, 0.3828, 0.7025], ["Al", 0.9546, 0.2937, 0.8295], ["O", 0.2316, 0.8952, 0.8104], ["O", 0.8847, 0.5817, 0.7771], ["O", 0.6743, 0.1837, 0.9122], ["O", 0.349, 0.7617, 0.7752], ["Al", 0.9997, 0.6727, 0.9417], ["Al", 0.7374, 0.1288, 0.7744], ["O", 0.3497, 0.1588, 0.6545], ["O", 0.9764, 0.5062, 0.9625], ["O", 0.5673, 0.8647, 0.8522], ["O", 0.4622, 0.328, 0.757], ["Al", 0.5005, 0.1444, 0.8987], ["Al", 0.3012, 0.9681, 0.6768], ["O", 0.1793, 0.2011, 0.9101], ["O", 0.3637, 0.6797, 0.9628], ["Al", 0.6811, 0.1848, 0.7063], ["O", 0.9955, 0.83, 0.9183], ["O", 0.666, 0.0189, 0.696], ["Zr", 0.0583, 0.1037, 0.8757], ["O", 0.0035, 0.008, 0.9624], ["Al", 0.9692, 0.8415, 0.6823], ["O", 0.1317, 0.757, 0.7414], ["Al", 0.842, 0.8165, 0.9386], ["O", 0.3677, 0.6867, 0.6513], ["Al", 0.1618, 0.9347, 0.7407], ["O", 0.4728, 0.9661, 0.9621], ["O", 0.4762, 0.4681, 0.6519], ["Zr", 0.2905, 0.5859, 0.8033], ["Al", 0.993, 0.3381, 0.6781], ["O", 0.1544, 0.9612, 0.7013], ["Al", 0.8282, 0.0198, 0.6775], ["O", 0.9811, 0.4861, 0.6525], ["Al", 0.3403, 0.3667, 0.7416], ["O", 0.2639, 0.6138, 0.8472], ["O", 0.8452, 0.528, 0.9181], ["Al", 0.1595, 0.8685, 0.8972], ["O", 0.8568, 0.6731, 0.6542], ["O", 0.8662, 0.0381, 0.8957], ["O", 0.0692, 0.2525, 0.8485], ["O", 0.5891, 0.4032, 0.8149], ["Al", 0.1547, 0.1761, 0.9474], ["O", 0.8338, 0.2122, 0.9616], ["O", 0.0238, 0.4802, 0.7511], ["O", 0.1573, 0.8475, 0.6523], ["Al", 0.5276, 0.6795, 0.9413], ["Al", 0.8097, 0.1658, 0.8922], ["O", 0.4984, 0.5043, 0.9627], ["Al", 0.1336, 0.9013, 0.8394], ["O", 0.3525, 0.8621, 0.7009], ["O", 0.0176, 0.9552, 0.7566], ["O", 0.0684, 0.7487, 0.8632], ["O", 0.287, 0.497, 0.7559], ["Al", 0.9553, 0.6042, 0.7412], ["O", 0.9361, 0.352, 0.9016], ["Zr", 0.8856, 0.9044, 0.795], ["O", 0.7618, 0.48, 0.8669], ["Al", 0.5022, 0.3452, 0.9486], ["O", 0.144, 0.6963, 0.914], ["O", 0.157, 0.3626, 0.6525], ["O", 0.8561, 0.1762, 0.6514], ["O", 0.8765, 0.9168, 0.7048], ["Zr", 0.6771, 0.3156, 0.8365], ["Al", 0.3389, 0.8224, 0.9375], ["Zr", 0.2706, 0.6789, 0.7302], ["O", 0.7486, 0.7181, 0.8079], ["O", 0.859, 0.692, 0.9649], ["Al", 0.6518, 0.0096, 0.8295], ["O", 0.9014, 0.161, 0.7551], ["Al", 0.4908, 0.1959, 0.7437], ["O", 0.6637, 0.8661, 0.6542], ["Zr", 0.3376, 0.5162, 0.6794], ["O", 0.5223, 0.1633, 0.8598], ["O", 0.0099, 0.9621, 0.83], ["Zr", 0.9781, 0.544, 0.8798], ["Al", 0.9842, 0.0811, 0.7292], ["O", 0.1624, 0.3251, 0.9645], ["O", 0.7692, 0.0074, 0.8009], ["O", 0.6764, 0.6707, 0.9193], ["Al", 0.4809, 0.3178, 0.6758], ["O", 0.556, 0.0425, 0.8], ["O", 0.1589, 0.4971, 0.7005], ["Al", 0.3721, 0.9357, 0.7873], ["O", 0.808, 0.2831, 0.7985], ["O", 0.5759, 0.5725, 0.8656], ["Al", 0.8216, 0.3447, 0.9371], ["O", 0.5173, 0.2062, 0.7025], ["O", 0.6637, 0.3749, 0.6548], ["Al", 0.5048, 0.8613, 0.6796], ["O", 0.528, 0.3375, 0.9103], ["O", 0.4482, 0.6957, 0.7054], ["O", 0.3431, 0.026, 0.7556], ["O", 0.6834, 0.824, 0.962], ["O", 0.9015, 0.6341, 0.7054], ["O", 0.9708, 0.1815, 0.6979], ["Al", 0.9425, 0.4682, 0.791], ["O", 0.3323, 0.195, 0.9628], ["O", 0.949, 0.4606, 0.8351], ["O", 0.9661, 0.9719, 0.653]]}, "structure_after_r2scan": {"lattice_angstrom": [[9.228, 5.328, 0.0], [-9.228, 5.328, 0.0], [0.0, 0.0, 44.472]], "sites_fractional": [["Si", 0.997, 0.4948, 0.6168], ["Si", 0.1638, 0.8333, 0.6161], ["Si", 0.9951, 0.9956, 0.6152], ["Si", 0.1625, 0.3325, 0.6158], ["Si", 0.3384, 0.6675, 0.6155], ["Si", 0.3331, 0.1609, 0.6165], ["Si", 0.4972, 0.4926, 0.6156], ["Si", 0.6655, 0.8342, 0.6168], ["Si", 0.494, 0.9942, 0.6165], ["Si", 0.6654, 0.3362, 0.6175], ["Si", 0.8388, 0.6672, 0.6186], ["Si", 0.8348, 0.1637, 0.6153], ["C", 0.1662, 0.6647, 0.604], ["C", 0.3311, 0.9968, 0.6015], ["C", 0.1662, 0.165, 0.6036], ["C", 0.3327, 0.4976, 0.6019], ["C", 0.5009, 0.8336, 0.6013], ["C", 0.4985, 0.3285, 0.6018], ["C", 0.6672, 0.6645, 0.6047], ["C", 0.8309, 0.997, 0.6009], ["C", 0.6645, 0.166, 0.6045], ["C", 0.8327, 0.4994, 0.603], ["C", 0.9984, 0.8311, 0.6015], ["C", 0.9983, 0.3321, 0.6011], ["Si", 0.1664, 0.6662, 0.5603], ["Si", 0.3328, 0.9994, 0.5595], ["Si", 0.1668, 0.1664, 0.5601], ["Si", 0.3331, 0.4995, 0.5595], ["Si", 0.5004, 0.8337, 0.5594], ["Si", 0.4998, 0.3321, 0.5595], ["Si", 0.6673, 0.6666, 0.5606], ["Si", 0.8326, 0.9991, 0.5592], ["Si", 0.666, 0.1667, 0.5604], ["Si", 0.833, 0.4999, 0.5601], ["Si", 0.9992, 0.8324, 0.5595], ["Si", 0.9997, 0.3333, 0.5593], ["C", 0.1667, 0.5, 0.5456], ["C", 0.3333, 0.8333, 0.5456], ["C", 0.1667, 1.0, 0.5456], ["C", 0.3333, 0.3333, 0.5456], ["C", 0.5, 0.6667, 0.5456], ["C", 0.5, 0.1667, 0.5456], ["C", 0.6667, 0.5, 0.5456], ["C", 0.8333, 0.8333, 0.5456], ["C", 0.6667, 1.0, 0.5456], ["C", 0.8333, 0.3333, 0.5456], ["C", 0.0, 0.6667, 0.5456], ["C", 0.0, 0.1667, 0.5456], ["Si", 0.1667, 0.5, 0.503], ["Si", 0.3333, 0.8333, 0.503], ["Si", 0.1667, 1.0, 0.503], ["Si", 0.3333, 0.3333, 0.503], ["Si", 0.5, 0.6667, 0.503], ["Si", 0.5, 0.1667, 0.503], ["Si", 0.6667, 0.5, 0.503], ["Si", 0.8333, 0.8333, 0.503], ["Si", 0.6667, 1.0, 0.503], ["Si", 0.8333, 0.3333, 0.503], ["Si", 0.0, 0.6667, 0.503], ["Si", 0.0, 0.1667, 0.503], ["C", 0.1667, 0.6667, 0.4888], ["C", 0.3333, 0.0, 0.4888], ["C", 0.1667, 0.1667, 0.4888], ["C", 0.3333, 0.5, 0.4888], ["C", 0.5, 0.8333, 0.4888], ["C", 0.5, 0.3333, 0.4888], ["C", 0.6667, 0.6667, 0.4888], ["C", 0.8333, 0.0, 0.4888], ["C", 0.6667, 0.1667, 0.4888], ["C", 0.8333, 0.5, 0.4888], ["C", 0.0, 0.8333, 0.4888], ["C", 0.0, 0.3333, 0.4888], ["Si", 0.1667, 0.6667, 0.4464], ["Si", 0.3333, 0.0, 0.4464], ["Si", 0.1667, 0.1667, 0.4464], ["Si", 0.3333, 0.5, 0.4464], ["Si", 0.5, 0.8333, 0.4464], ["Si", 0.5, 0.3333, 0.4464], ["Si", 0.6667, 0.6667, 0.4464], ["Si", 0.8333, 0.0, 0.4464], ["Si", 0.6667, 0.1667, 0.4464], ["Si", 0.8333, 0.5, 0.4464], ["Si", 0.0, 0.8333, 0.4464], ["Si", 0.0, 0.3333, 0.4464], ["C", 1.0, 0.5, 0.4323], ["C", 0.1667, 0.8333, 0.4323], ["C", 0.0, 0.0, 0.4323], ["C", 0.1667, 0.3333, 0.4323], ["C", 0.3333, 0.6667, 0.4323], ["C", 0.3333, 0.1667, 0.4323], ["C", 0.5, 0.5, 0.4323], ["C", 0.6667, 0.8333, 0.4323], ["C", 0.5, 1.0, 0.4323], ["C", 0.6667, 0.3333, 0.4323], ["C", 0.8333, 0.6667, 0.4323], ["C", 0.8333, 0.1667, 0.4323], ["Si", 1.0, 0.5, 0.3897], ["Si", 0.1667, 0.8333, 0.3897], ["Si", 0.0, 0.0, 0.3897], ["Si", 0.1667, 0.3333, 0.3897], ["Si", 0.3333, 0.6667, 0.3897], ["Si", 0.3333, 0.1667, 0.3897], ["Si", 0.5, 0.5, 0.3897], ["Si", 0.6667, 0.8333, 0.3897], ["Si", 0.5, 1.0, 0.3897], ["Si", 0.6667, 0.3333, 0.3897], ["Si", 0.8333, 0.6667, 0.3897], ["Si", 0.8333, 0.1667, 0.3897], ["C", 0.1667, 0.6667, 0.3756], ["C", 0.3333, 0.0, 0.3756], ["C", 0.1667, 0.1667, 0.3756], ["C", 0.3333, 0.5, 0.3756], ["C", 0.5, 0.8333, 0.3756], ["C", 0.5, 0.3333, 0.3756], ["C", 0.6667, 0.6667, 0.3756], ["C", 0.8333, 0.0, 0.3756], ["C", 0.6667, 0.1667, 0.3756], ["C", 0.8333, 0.5, 0.3756], ["C", 0.0, 0.8333, 0.3756], ["C", 0.0, 0.3333, 0.3756], ["H", 0.1667, 0.6667, 0.3515], ["H", 0.3333, 0.0, 0.3515], ["H", 0.1667, 0.1667, 0.3515], ["H", 0.3333, 0.5, 0.3515], ["H", 0.5, 0.8333, 0.3515], ["H", 0.5, 0.3333, 0.3515], ["H", 0.6667, 0.6667, 0.3515], ["H", 0.8333, 0.0, 0.3515], ["H", 0.6667, 0.1667, 0.3515], ["H", 0.8333, 0.5, 0.3515], ["H", 0.0, 0.8333, 0.3515], ["H", 0.0, 0.3333, 0.3515], ["Si", 0.9991, 0.5004, 0.0001], ["Si", 0.1664, 0.8333, 0.0011], ["Si", 0.9999, 0.001, 0.9999], ["Si", 0.1657, 0.3353, 0.9998], ["Si", 0.3359, 0.6719, 0.9986], ["Si", 0.3328, 0.1681, 0.0014], ["Si", 0.501, 0.503, 0.0006], ["Si", 0.6687, 0.8344, 0.9981], ["Si", 0.4981, 0.9985, 0.999], ["Si", 0.6692, 0.3344, 0.0011], ["Si", 0.839, 0.6725, 0.9999], ["Si", 0.8341, 0.1745, 0.9979], ["C", 0.1674, 0.6668, 0.0142], ["C", 0.3329, 0.0018, 0.0141], ["C", 0.1662, 0.1674, 0.0143], ["C", 0.3345, 0.5031, 0.013], ["C", 0.5038, 0.8349, 0.0136], ["C", 0.5009, 0.3355, 0.0139], ["C", 0.669, 0.6686, 0.0133], ["C", 0.8333, 0.0032, 0.0119], ["C", 0.6653, 0.1665, 0.0138], ["C", 0.8337, 0.5029, 0.0143], ["C", 0.0019, 0.837, 0.0148], ["C", 0.0009, 0.3359, 0.0141], ["Si", 0.1668, 0.6661, 0.0564], ["Si", 0.3331, 0.0002, 0.0566], ["Si", 0.166, 0.1661, 0.0567], ["Si", 0.3334, 0.501, 0.0561], ["Si", 0.5012, 0.8336, 0.056], ["Si", 0.5002, 0.3337, 0.0568], ["Si", 0.667, 0.6671, 0.0563], ["Si", 0.8327, 0.0007, 0.0556], ["Si", 0.6664, 0.166, 0.0562], ["Si", 0.8335, 0.5006, 0.0566], ["Si", 0.0004, 0.8341, 0.0568], ["Si", 0.0001, 0.3338, 0.0563], ["C", 0.1667, 0.5, 0.0706], ["C", 0.3333, 0.8333, 0.0706], ["C", 0.1667, 1.0, 0.0706], ["C", 0.3333, 0.3333, 0.0706], ["C", 0.5, 0.6667, 0.0706], ["C", 0.5, 0.1667, 0.0706], ["C", 0.6667, 0.5, 0.0706], ["C", 0.8333, 0.8333, 0.0706], ["C", 0.6667, 1.0, 0.0706], ["C", 0.8333, 0.3333, 0.0706], ["C", 0.0, 0.6667, 0.0706], ["C", 0.0, 0.1667, 0.0706], ["Si", 0.1667, 0.5, 0.1132], ["Si", 0.3333, 0.8333, 0.1132], ["Si", 0.1667, 1.0, 0.1132], ["Si", 0.3333, 0.3333, 0.1132], ["Si", 0.5, 0.6667, 0.1132], ["Si", 0.5, 0.1667, 0.1132], ["Si", 0.6667, 0.5, 0.1132], ["Si", 0.8333, 0.8333, 0.1132], ["Si", 0.6667, 1.0, 0.1132], ["Si", 0.8333, 0.3333, 0.1132], ["Si", 0.0, 0.6667, 0.1132], ["Si", 0.0, 0.1667, 0.1132], ["C", 0.1667, 0.6667, 0.1274], ["C", 0.3333, 0.0, 0.1274], ["C", 0.1667, 0.1667, 0.1274], ["C", 0.3333, 0.5, 0.1274], ["C", 0.5, 0.8333, 0.1274], ["C", 0.5, 0.3333, 0.1274], ["C", 0.6667, 0.6667, 0.1274], ["C", 0.8333, 0.0, 0.1274], ["C", 0.6667, 0.1667, 0.1274], ["C", 0.8333, 0.5, 0.1274], ["C", 0.0, 0.8333, 0.1274], ["C", 0.0, 0.3333, 0.1274], ["Si", 0.1667, 0.6667, 0.1699], ["Si", 0.3333, 0.0, 0.1699], ["Si", 0.1667, 0.1667, 0.1699], ["Si", 0.3333, 0.5, 0.1699], ["Si", 0.5, 0.8333, 0.1699], ["Si", 0.5, 0.3333, 0.1699], ["Si", 0.6667, 0.6667, 0.1699], ["Si", 0.8333, 0.0, 0.1699], ["Si", 0.6667, 0.1667, 0.1699], ["Si", 0.8333, 0.5, 0.1699], ["Si", 0.0, 0.8333, 0.1699], ["Si", 0.0, 0.3333, 0.1699], ["C", 1.0, 0.5, 0.1839], ["C", 0.1667, 0.8333, 0.1839], ["C", 0.0, 0.0, 0.1839], ["C", 0.1667, 0.3333, 0.1839], ["C", 0.3333, 0.6667, 0.1839], ["C", 0.3333, 0.1667, 0.1839], ["C", 0.5, 0.5, 0.1839], ["C", 0.6667, 0.8333, 0.1839], ["C", 0.5, 1.0, 0.1839], ["C", 0.6667, 0.3333, 0.1839], ["C", 0.8333, 0.6667, 0.1839], ["C", 0.8333, 0.1667, 0.1839], ["Si", 1.0, 0.5, 0.2265], ["Si", 0.1667, 0.8333, 0.2265], ["Si", 0.0, 0.0, 0.2265], ["Si", 0.1667, 0.3333, 0.2265], ["Si", 0.3333, 0.6667, 0.2265], ["Si", 0.3333, 0.1667, 0.2265], ["Si", 0.5, 0.5, 0.2265], ["Si", 0.6667, 0.8333, 0.2265], ["Si", 0.5, 1.0, 0.2265], ["Si", 0.6667, 0.3333, 0.2265], ["Si", 0.8333, 0.6667, 0.2265], ["Si", 0.8333, 0.1667, 0.2265], ["C", 0.1667, 0.6667, 0.2406], ["C", 0.3333, 0.0, 0.2406], ["C", 0.1667, 0.1667, 0.2406], ["C", 0.3333, 0.5, 0.2406], ["C", 0.5, 0.8333, 0.2406], ["C", 0.5, 0.3333, 0.2406], ["C", 0.6667, 0.6667, 0.2406], ["C", 0.8333, 0.0, 0.2406], ["C", 0.6667, 0.1667, 0.2406], ["C", 0.8333, 0.5, 0.2406], ["C", 0.0, 0.8333, 0.2406], ["C", 0.0, 0.3333, 0.2406], ["H", 0.1667, 0.6667, 0.2647], ["H", 0.3333, 0.0, 0.2647], ["H", 0.1667, 0.1667, 0.2647], ["H", 0.3333, 0.5, 0.2647], ["H", 0.5, 0.8333, 0.2647], ["H", 0.5, 0.3333, 0.2647], ["H", 0.6667, 0.6667, 0.2647], ["H", 0.8333, 0.0, 0.2647], ["H", 0.6667, 0.1667, 0.2647], ["H", 0.8333, 0.5, 0.2647], ["H", 0.0, 0.8333, 0.2647], ["H", 0.0, 0.3333, 0.2647], ["O", 0.4362, 0.6365, 0.909], ["Zr", 0.4454, 0.6223, 0.8659], ["Al", 0.8383, 0.4786, 0.6777], ["Al", 0.6908, 0.5156, 0.895], ["Al", 0.6148, 0.5423, 0.8221], ["O", 0.354, 0.9553, 0.9115], ["O", 0.6623, 0.3363, 0.9636], ["O", 0.4656, 0.9686, 0.6531], ["O", 0.1435, 0.198, 0.7427], ["O", 0.0705, 0.3375, 0.7985], ["O", 0.7664, 0.1272, 0.8562], ["O", 0.2031, 0.9892, 0.8687], ["O", 0.6402, 0.1449, 0.7463], ["O", 0.443, 0.5276, 0.8164], ["O", 0.1629, 0.8166, 0.9642], ["Al", 0.0627, 0.2986, 0.7574], ["O", 0.826, 0.3126, 0.6944], ["O", 0.3882, 0.3592, 0.7025], ["Al", 0.9334, 0.2201, 0.83], ["O", 0.2492, 0.8674, 0.8114], ["O", 0.9113, 0.5641, 0.7837], ["O", 0.6761, 0.1669, 0.914], ["O", 0.3394, 0.7168, 0.7743], ["Al", 0.9966, 0.6604, 0.9425], ["Al", 0.7293, 0.0979, 0.775], ["O", 0.3511, 0.1514, 0.6538], ["O", 0.9778, 0.5003, 0.9634], ["O", 0.5571, 0.8194, 0.8521], ["O", 0.4445, 0.2843, 0.7569], ["Al", 0.5059, 0.1325, 0.8996], ["Al", 0.3133, 0.9625, 0.6778], ["O", 0.1853, 0.1803, 0.9098], ["O", 0.3471, 0.6899, 0.9622], ["Al", 0.6743, 0.1549, 0.7065], ["O", 0.0089, 0.8473, 0.9129], ["O", 0.6622, 0.9912, 0.6964], ["Zr", 0.0544, 0.0502, 0.8801], ["O", 0.0077, 0.0061, 0.9621], ["Al", 0.9942, 0.8532, 0.677], ["O", 0.1181, 0.7159, 0.7389], ["Al", 0.8589, 0.844, 0.9334], ["O", 0.3699, 0.6742, 0.6519], ["Al", 0.1556, 0.8967, 0.7404], ["O", 0.4714, 0.979, 0.9635], ["O", 0.4773, 0.4585, 0.6522], ["Zr", 0.2802, 0.536, 0.8024], ["Al", 0.9885, 0.3147, 0.6783], ["O", 0.1625, 0.9495, 0.7021], ["Al", 0.827, 0.0015, 0.6768], ["O", 0.9766, 0.4721, 0.6537], ["Al", 0.3283, 0.3297, 0.7412], ["O", 0.2512, 0.5677, 0.8454], ["O", 0.8541, 0.5162, 0.9179], ["Al", 0.168, 0.8493, 0.896], ["O", 0.8688, 0.6704, 0.6558], ["O", 0.8611, 0.9983, 0.9059], ["O", 0.0435, 0.187, 0.8532], ["O", 0.6138, 0.3853, 0.8134], ["Al", 0.1609, 0.1725, 0.9474], ["O", 0.835, 0.2025, 0.9624], ["O", 0.999, 0.4255, 0.7534], ["O", 0.1584, 0.8522, 0.6528], ["Al", 0.5544, 0.659, 0.9376], ["Al", 0.8116, 0.1365, 0.8971], ["O", 0.507, 0.4976, 0.962], ["Al", 0.1392, 0.8662, 0.8382], ["O", 0.3498, 0.8393, 0.7002], ["O", 0.0142, 0.9201, 0.756], ["O", 0.0833, 0.7197, 0.8635], ["O", 0.2746, 0.4573, 0.7553], ["Al", 0.9422, 0.5607, 0.7451], ["O", 0.9388, 0.3268, 0.9046], ["Zr", 0.8889, 0.8859, 0.7946], ["O", 0.7811, 0.4635, 0.8672], ["Al", 0.5073, 0.336, 0.9482], ["O", 0.1456, 0.6909, 0.917], ["O", 0.1546, 0.3483, 0.6526], ["O", 0.8571, 0.1605, 0.6513], ["O", 0.8826, 0.8953, 0.7021], ["Zr", 0.6869, 0.2937, 0.8387], ["Al", 0.3232, 0.8311, 0.9436], ["Zr", 0.2689, 0.6535, 0.7295], ["O", 0.7256, 0.7024, 0.802], ["O", 0.8683, 0.6993, 0.9632], ["Al", 0.655, 0.9728, 0.8324], ["O", 0.8836, 0.1051, 0.7562], ["Al", 0.4785, 0.1567, 0.7435], ["O", 0.6652, 0.8534, 0.6536], ["Zr", 0.3362, 0.496, 0.6793], ["O", 0.5219, 0.1473, 0.8608], ["O", 0.0001, 0.9037, 0.8297], ["Zr", 0.9894, 0.5141, 0.8798], ["Al", 0.9782, 0.0456, 0.7284], ["O", 0.164, 0.3201, 0.9638], ["O", 0.8162, 0.0232, 0.8104], ["O", 0.7051, 0.6694, 0.9171], ["Al", 0.4809, 0.3016, 0.676], ["O", 0.5644, 0.9816, 0.7978], ["O", 0.1551, 0.4755, 0.7008], ["Al", 0.3767, 0.8933, 0.7865], ["O", 0.791, 0.246, 0.7999], ["O", 0.5991, 0.5541, 0.8628], ["Al", 0.8241, 0.3329, 0.9381], ["O", 0.5035, 0.1691, 0.7017], ["O", 0.6614, 0.3634, 0.6556], ["Al", 0.5014, 0.8386, 0.6788], ["O", 0.5393, 0.3294, 0.9102], ["O", 0.4473, 0.6732, 0.7054], ["O", 0.3391, 0.9822, 0.7555], ["O", 0.6777, 0.8148, 0.9604], ["O", 0.8568, 0.5622, 0.7121], ["O", 0.9672, 0.1591, 0.6987], ["Al", 0.94, 0.4253, 0.7947], ["O", 0.336, 0.1913, 0.9631], ["O", 0.9454, 0.4042, 0.8378], ["O", 0.9729, 0.9757, 0.6516]]}, "definitions": "The barrier for holes is the channel's valence edge less the insulator's, and that for electrons is the insulator's conduction edge less the channel's. By our own rule, the glass's valence edge passes over one filled level for every 20 anions, which in oxides usually puts it 0.2 to 0.7 eV under the highest, and with nitrogen can put it further. Its conduction edge passes over up to as many empty levels that are spread over fewer than ten atoms.", "notes_on_the_results": {"known_limit": "Against 12 measured cases on GaN and SiC, ten of this method's conduction edges were within about 0.8 eV, as often high as low. MgO's was about 3 eV too low, and that of an oxide of Al and Ti 1.5 eV too high. So a change in the barrier for electrons between insulators was no better than predicting none. "}, "run_times": ["r²SCAN and HSE06 on the channel's crystal (8 atoms): 8 s on 16 vCPUs (Intel Xeon).", "melt, quench and vibrations of the glass with PET-MAD, 6 runs (117 atoms): 1,742 to 2,036 s each on 4 vCPUs (AMD EPYC).", "r²SCAN relaxation of the glass in the DFT code, 6 runs (117 atoms): 76 to 155 s each on 16 vCPUs (AMD EPYC).", "levels of the glass in the DFT code, once with HSE06 and twice with dielectric-dependent PBE0, 6 runs (117 atoms): 183 to 351 s each on 16 vCPUs (AMD EPYC, Intel Xeon).", "melt and quench of the insulator on the channel with PET-MAD, 10 runs (284 atoms): 899 to 1,147 s each on 16 vCPUs (AMD EPYC, Intel Xeon).", "r²SCAN relaxation of the stack in the DFT code, 10 runs (380 atoms): 129 to 370 s each on 16 vCPUs (AMD EPYC, Intel Xeon)."]}